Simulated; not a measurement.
{"series": "Guests making the same hops into vacancies of amorphous Ti₄₂Si₈N₅₀, in which only the guest changes", "guest": "P", "host": "amorphous Ti₄₂Si₈N₅₀", "what": "One P atom on a site of Ti, hopping into a vacancy of that site's element beside it. A real glass needn't diffuse by vacancies, which can close up, above all when it's warm.", "method": "Plane-wave PAW DFT in our DFT code, in neutral cells at the host's own lattice, with a Gaussian smearing of 0.1 eV and no vibrational terms. r²SCAN relaxed the atoms to about 0.025 eV/Å, and ran climbing-image elastic bands to 0.06, at the one k-point (¼, ¼, ¼) and without the program's default test that a top has only one unstable direction. Its energies are single points with a search for lower electronic states, on a shifted 2×2×2 mesh, with a smooth cutoff centred on 510 eV, and are extrapolated to no smearing. PBEsol and RPBE have the same structures, scaled to the host's volume in that functional, with no relaxation or search of their own, so a very low barrier can come out negative. They start from r²SCAN's state, or for a foreign guest from V to Ni afresh, with a moment on it.", "search": "The learned potential PET-MAD-S 1.6 tried 24 random vacancies, each with up to three of its nearest like atoms. 20 stayed open at both ends of a hop with a barrier, and each took its easiest such hop. r²SCAN ran 12 of them for the host's own atom, and these are among those that it confirmed. So they aren't a fair sample of all its sites, and probably favour that atom over a guest. A guest starts from that atom's band. The potential also relaxed three bowed paths for it, and r²SCAN ran the lowest that went another way, if that was about as low. Other neighbours' hops, and the vacancy's way back round the guest, weren't tried.", "definitions": "The substitution energy is that of exchanging a host atom for the guest, with both elements as reservoirs. It and the binding count from any lower state to which the host relaxed once its atom was put back (host_settled_by_eV). A vacancy's formation energy is against its own element too. The binding is positive where the guest makes the vacancy cheaper to form. The barrier is the path's top over its start. The activation over the host's own atom is the guest's barrier, less that atom's on the same hop and less the binding. An element's reference is its crystal, relaxed in each functional: black P, which swells by over 30% in RPBE; hexagonal close-packed Ti. A rate is (kT/h) exp(−barrier/kT), with that prefactor assumed, for a guest that is already at the start. It ignores the hop back, and so is no rate of diffusion. Neighbours lie within 0.45 Å of the sum of the two covalent radii. Charges and volumes are Bader's, and are null where the program warned of unstable basins at or beside the guest, and for Be, whose charges proved erratic. Moments are Hirshfeld's, and in a host that is otherwise no magnet a small one on the cell alone may be an artefact. atoms_near lists those within 3.6 Å of the guest, by their x, y and z from it in Å. band is at the one k-point, and gives each image's distance of the guest from its start in Å, and its energy in eV. Of the other bands, an unfinished one was usually stopped as too high, so its top is no saddle, and one to no well ends under 0.05 eV below its top. band's_warnings are the program's own codes. estimated_change_at_a_relaxed_volume_eV comes from the pressures and the bulk modulus, and isn't included in any value.", "lab_check": "This sort of host hasn't been checked. In metallic glasses, changes between guests in the main method's mean activation over the host's own atom missed those in measured activation energies of diffusion by 105% of their size.", "known_errors": "Sites differ, and one guest's barriers in one host scatter by a median 60% of their mean. A missed path leaves a barrier too high. Twice as many bowed paths from another seed moved 48 barriers by a mean of 0.000 eV (0.0% of their mean size). Going from the one k-point to the mesh moved 1309 barriers of voids and vacancies by a mean of 0.05 eV (5% of their mean size), and a 3×3×3 mesh then moved 16 voids' barriers by a mean of 0.02 eV (1% of their mean size). VASP's r²SCAN, on the same structures, differed from 23 barriers by a mean of 0.005 eV (0.5% of their mean size). The test of a top's order left 13 voids' barriers unchanged, 12 of them in metallic glasses. Three more, in trial cells of nitrides, gave no comparison, as the repeat found a lower start. No larger cell was tried.", "the_host": {"cells": "3 periodic cells with no surface, chosen from four or five for a low energy and no strong Bragg peak, though so small a cell can be partly ordered or demixed. Learned potentials quenched them from the melt (NEP89, under 1 GPa, at about 100 and 400 K/ps; PET-MAD-S 1.6 at about 200 K/ps), with springs to keep hot anions from pairing. The learned PET-MAD-S 1.6 annealed each briefly and kept whichever of 560 or more local disturbances, swaps of unlike atoms among them, lowered it, and r²SCAN relaxed it to about zero stress. Such a glass can still settle further, and a deposited film can be more porous, less pure or crystalline.", "atoms_in_a_cell": {"N": 60, "Si": 10, "Ti": 50}, "in_r²SCAN_without_spin": {"density_g_cm3": 4.37, "one_cell's_rough_bulk_modulus_GPa": 180, "states_at_the_Fermi_level_per_eV_and_atom": 0.34, "mean_Bader_charges_e": {"N": -1.82, "Si": 1.97, "Ti": 1.79}}}, "over_the_hops": {"on_Ti_sites": {"substitution_energy_eV": {"count": 4, "mean": {"r²SCAN": 3.38, "PBEsol": 3.14, "RPBE": 3.15}, "r²SCAN's_range": [2.22, 5.02], "r²SCAN's_standard_error": 0.69, "methods'_agreement_beyond_0.05_eV": {"on_each_member's_sign": {"agree": 4, "disagree": 0}, "on_each_pair's_order": {"agree": 5, "disagree": 0, "too_close_to_tell": 1}}}, "binding_to_the_vacancy_eV": {"count": 3, "mean": {"r²SCAN": 0.96, "PBEsol": 0.93, "RPBE": 0.86}, "r²SCAN's_range": [0.01, 2.4], "r²SCAN's_standard_error": 0.73, "methods'_agreement_beyond_0.05_eV": {"on_each_member's_sign": {"agree": 2, "disagree": 0, "too_close_to_tell": 1}, "on_each_pair's_order": {"agree": 3, "disagree": 0}}}, "barrier_eV": {"count": 4, "mean": {"r²SCAN": 1.45, "PBEsol": 1.32, "RPBE": 1.27}, "r²SCAN's_range": [0.93, 2.0], "r²SCAN's_standard_error": 0.22, "methods'_agreement_beyond_0.05_eV": {"on_each_member's_sign": {"agree": 4, "disagree": 0}, "on_each_pair's_order": {"agree": 5, "disagree": 0, "too_close_to_tell": 1}}}, "activation_over_the_host's_own_atom_eV": {"count": 3, "mean": {"r²SCAN": -0.56, "PBEsol": -0.65, "RPBE": -0.53}, "r²SCAN's_range": [-2.86, 0.81], "r²SCAN's_standard_error": 1.15, "methods'_agreement_beyond_0.05_eV": {"on_each_member's_sign": {"agree": 3, "disagree": 0}, "on_each_pair's_order": {"agree": 3, "disagree": 0}}}}}, "hops": [{"hop": 1, "cell": 1, "between_sites_of": "Ti", "doubts": ["Some of these results are doubtful; see the notes after them."], "barrier_eV": {"r²SCAN": 0.93, "PBEsol": 0.96, "RPBE": 0.7}, "end_over_start_eV": {"r²SCAN": 0.46, "PBEsol": 0.4, "RPBE": 0.1}, "substitution_energy_eV": {"r²SCAN": 5.02, "PBEsol": 4.66, "RPBE": 4.66}, "binding_to_the_vacancy_eV": {"r²SCAN": 2.4, "PBEsol": 2.16, "RPBE": 2.03}, "activation_over_the_host's_own_atom_eV": {"r²SCAN": -2.86, "PBEsol": -2.61, "RPBE": -2.58}, "barrier_of_the_host's_own_atom_eV": {"r²SCAN": 1.4, "PBEsol": 1.41, "RPBE": 1.25}, "vacancy's_formation_energy_with_no_guest_eV": {"r²SCAN": 3.11, "PBEsol": 3.57, "RPBE": 2.77}, "log10_of_the_hop's_rate_per_s": {"100 °C": {"r²SCAN": 0.3, "PBEsol": -0.1, "RPBE": 3.5, "spread": 3.6}, "400 °C": {"r²SCAN": 6.2, "PBEsol": 5.9, "RPBE": 7.9, "spread": 2.0}}, "in_r²SCAN": {"with_no_vacancy": {"distance_from_the_site_Å": 0.3, "neighbours": {"N": {"count": 3, "shortest_Å": 1.67, "mean_Å": 1.72}, "Ti": {"count": 4, "shortest_Å": 2.61, "mean_Å": 2.8}}, "charge_e": 2.17, "volume_Å³": 8.3, "moment_μB": 0.0, "cell's_moment_μB": 0.9}, "at_the_start": {"neighbours": {"N": {"count": 2, "shortest_Å": 1.74, "mean_Å": 1.98}, "Ti": {"count": 4, "shortest_Å": 2.41, "mean_Å": 2.61}}, "charge_e": 0.09, "volume_Å³": 18.7, "moment_μB": 0.0, "cell's_moment_μB": 0.6, "atoms_near": "N 1.73 -0.16 0.04; N -2.01 -0.51 0.80; Ti -0.98 0.77 2.06; Ti 1.18 -1.84 -1.17; Ti -1.34 -2.22 -0.21; N 0.23 2.51 1.48; Ti 2.31 1.03 -1.48; N 1.46 -0.35 -2.67; Ti -0.42 -0.38 -3.18; N -0.53 -0.97 3.06; N -0.78 -2.24 -2.30; N -0.97 1.44 -2.90; Ti 3.16 0.50 1.16; N 1.54 2.79 -1.19; N 0.45 -3.50 -0.24; Ti -3.55 -0.50 -0.24"}, "at_the_top": {"neighbours": {"N": {"count": 2, "shortest_Å": 1.73, "mean_Å": 1.83}, "Ti": {"count": 3, "shortest_Å": 2.38, "mean_Å": 2.43}}, "charge_e": 0.39, "volume_Å³": 16.1, "moment_μB": 0.0, "cell's_moment_μB": 0.3, "atoms_near": "N 1.65 0.26 -0.47; N -1.92 -0.12 0.24; Ti -1.07 1.25 1.71; Ti 1.00 -1.41 -1.69; Ti -1.49 -1.90 -0.69; N -0.76 -0.48 2.73; N 0.03 2.93 0.92; Ti 3.01 0.96 0.67; N 0.22 -3.15 -0.82; Ti 2.17 1.48 -1.97; N 2.09 0.54 2.49; Si 1.11 -3.02 0.74; N -1.21 1.69 -2.61; N 1.30 0.07 -3.13; N -1.03 -1.74 -2.80; Ti -2.59 -1.17 2.03; Ti -3.52 0.13 -0.71"}, "moving_most_across_the_top": "the guest", "at_the_end": {"neighbours": {"N": {"count": 2, "shortest_Å": 1.69, "mean_Å": 1.73}, "Ti": {"count": 5, "shortest_Å": 2.49, "mean_Å": 2.75}}, "charge_e": 0.97, "volume_Å³": 12.7, "moment_μB": 0.0, "cell's_moment_μB": 0.5}, "jump_Å": 1.4, "neighbours_left_behind": 1, "other_atoms_that_moved_over_1_Å": ["N 1.2", "Ti 1.1", "Ti 1.0"], "band": [[0.0, 0.0], [0.1, 0.48], [0.2, 0.85], [0.7, 0.96], [1.2, 0.51], [1.3, 0.52], [1.4, 0.47]], "other_bands'_tops_eV": ["1.16 (unfinished)"], "moved_with_spin": false, "rise_in_the_cell's_pressure_from_start_to_top_GPa": 0.66, "estimated_change_at_a_relaxed_volume_eV": {"barrier": 0.0}}, "notes_on_the_results": {"doubts": ["At the start, a host atom lies over 1 Å from its place in the hop of the host's own atom."]}}, {"hop": 2, "cell": 1, "between_sites_of": "Ti", "barrier_eV": {"r²SCAN": 2.0, "PBEsol": 1.93, "RPBE": 1.8}, "end_over_start_eV": {"r²SCAN": 0.26, "PBEsol": 0.34, "RPBE": 0.02}, "substitution_energy_eV": {"r²SCAN": 2.22, "PBEsol": 2.1, "RPBE": 2.29}, "binding_to_the_vacancy_eV": {"r²SCAN": 0.47, "PBEsol": 0.68, "RPBE": 0.53}, "activation_over_the_host's_own_atom_eV": {"r²SCAN": 0.35, "PBEsol": 0.1, "RPBE": 0.25}, "barrier_of_the_host's_own_atom_eV": {"r²SCAN": 1.17, "PBEsol": 1.16, "RPBE": 1.02}, "log10_of_the_hop's_rate_per_s": {"100 °C": {"r²SCAN": -14.1, "PBEsol": -13.2, "RPBE": -11.4, "spread": 2.7}, "400 °C": {"r²SCAN": -1.8, "PBEsol": -1.3, "RPBE": -0.3, "spread": 1.5}}, "in_r²SCAN": {"with_no_vacancy": {"distance_from_the_site_Å": 0.4, "neighbours": {"N": {"count": 3, "shortest_Å": 1.64, "mean_Å": 1.67}, "Ti": {"count": 6, "shortest_Å": 2.37, "mean_Å": 2.8}}, "charge_e": 2.16, "volume_Å³": 8.3, "moment_μB": 0.0, "cell's_moment_μB": 0.4}, "at_the_start": {"neighbours": {"N": {"count": 4, "shortest_Å": 1.6, "mean_Å": 1.64}, "Ti": {"count": 3, "shortest_Å": 2.65, "mean_Å": 2.79}}, "charge_e": 3.56, "volume_Å³": 3.4, "moment_μB": 0.0, "cell's_moment_μB": 0.2, "atoms_near": "N -0.06 0.76 -1.41; N -0.04 -1.62 -0.05; N -1.16 0.70 0.93; N 1.45 0.41 0.78; Ti 1.57 -1.52 1.49; Ti -1.01 2.50 -0.63; Si 2.89 0.29 -0.26; Ti -1.65 -2.21 -1.07; N -0.02 -1.62 2.63; Ti -1.64 -0.51 2.61; Ti -1.77 0.31 -2.57; N 0.60 3.04 0.61; Ti -0.51 2.27 2.15; N -2.73 1.61 -1.26; N -1.00 -1.59 -2.89; Ti 0.73 1.48 -3.06; Ti -3.24 1.19 0.66"}, "at_the_top": {"neighbours": {"N": {"count": 3, "shortest_Å": 1.59, "mean_Å": 1.64}, "Si": {"count": 1, "shortest_Å": 2.3, "mean_Å": 2.3}, "Ti": {"count": 3, "shortest_Å": 2.57, "mean_Å": 2.88}}, "charge_e": 2.63, "volume_Å³": 7.0, "moment_μB": 0.0, "cell's_moment_μB": 0.1, "atoms_near": "N -0.58 0.94 -1.15; N -0.51 -1.52 0.24; N 0.93 0.64 1.27; Si 2.29 0.24 0.00; N -1.79 0.96 1.28; Ti 1.12 -1.39 1.85; Ti -1.54 2.55 -0.26; Ti -2.14 -2.06 -0.76; Ti -2.28 0.46 -2.29; Ti 0.22 1.66 -2.83; N -0.52 -1.47 2.90; N -1.48 -1.42 -2.59; N 0.08 3.21 0.91; Ti -2.10 -0.31 2.77; Ti 1.78 2.49 1.86; Ti -1.03 2.42 2.44"}, "moving_most_across_the_top": "the guest", "at_the_end": {"neighbours": {"N": {"count": 2, "shortest_Å": 1.65, "mean_Å": 1.67}, "Si": {"count": 1, "shortest_Å": 2.27, "mean_Å": 2.27}, "Ti": {"count": 5, "shortest_Å": 2.77, "mean_Å": 2.9}}, "charge_e": 1.05, "volume_Å³": 12.5, "moment_μB": 0.0, "cell's_moment_μB": 0.6}, "jump_Å": 1.56, "neighbours_left_behind": 3, "other_atoms_that_moved_over_1_Å": ["N 1.1"], "band": [[0.0, 0.0], [0.1, 0.25], [0.6, 2.02], [1.0, 1.8], [1.2, 1.48], [1.3, 1.41], [1.4, 0.86], [1.4, 0.41], [1.4, 0.29], [1.6, 0.2]], "moved_with_spin": false, "rise_in_the_cell's_pressure_from_start_to_top_GPa": 0.09, "estimated_change_at_a_relaxed_volume_eV": {"barrier": 0.0}}}, {"hop": 3, "cell": 2, "between_sites_of": "Ti", "no_binding": "The guest's places with and without the vacancy are 1.4 Å apart, so the difference between two sites might count as binding.", "doubts": ["At the start, the guest lies over 1 Å from its place in the hop of the host's own atom."], "barrier_eV": {"r²SCAN": 1.31, "PBEsol": 1.18, "RPBE": 1.17}, "end_over_start_eV": {"r²SCAN": 0.12, "PBEsol": 0.0, "RPBE": 0.08}, "substitution_energy_eV": {"r²SCAN": 4.04, "PBEsol": 3.74, "RPBE": 3.68}, "barrier_of_the_host's_own_atom_eV": {"r²SCAN": 0.87, "PBEsol": 0.89, "RPBE": 0.82}, "vacancy's_formation_energy_with_no_guest_eV": {"r²SCAN": 3.94, "PBEsol": 4.28, "RPBE": 3.41}, "log10_of_the_hop's_rate_per_s": {"100 °C": {"r²SCAN": -4.8, "PBEsol": -3.1, "RPBE": -2.9, "spread": 1.9}, "400 °C": {"r²SCAN": 3.3, "PBEsol": 4.3, "RPBE": 4.4, "spread": 1.1}}, "in_r²SCAN": {"with_no_vacancy": {"distance_from_the_site_Å": 0.3, "neighbours": {"N": {"count": 3, "shortest_Å": 1.7, "mean_Å": 1.71}, "Ti": {"count": 5, "shortest_Å": 2.54, "mean_Å": 2.86}}, "charge_e": 2.26, "volume_Å³": 7.8, "moment_μB": 0.0}, "at_the_start": {"neighbours": {"N": {"count": 4, "shortest_Å": 1.59, "mean_Å": 1.66}, "Ti": {"count": 3, "shortest_Å": 2.77, "mean_Å": 2.88}}, "charge_e": 3.53, "volume_Å³": 3.8, "moment_μB": 0.0, "cell's_moment_μB": 0.5, "atoms_near": "N 0.62 0.71 1.29; N -1.41 0.67 -0.57; N 0.81 -0.10 -1.46; N -0.49 -1.59 0.32; Ti -2.48 -1.07 -0.61; Ti -0.72 0.17 -2.76; Ti 0.34 -2.46 -1.71; Si -1.47 -2.01 1.80; Ti 2.36 1.61 1.38; N -1.55 -1.61 -2.37; N 3.21 0.70 -0.05; Ti -0.65 1.58 2.90; N -0.84 2.92 1.50; Ti 2.76 -0.61 -1.96; N 2.41 -2.34 -1.04; N -2.99 -1.34 1.30"}, "at_the_top": {"neighbours": {"N": {"count": 2, "shortest_Å": 1.59, "mean_Å": 1.66}, "Ti": {"count": 3, "shortest_Å": 2.9, "mean_Å": 2.96}}, "charge_e": 1.87, "volume_Å³": 12.1, "moment_μB": 0.0}, "moving_most_across_the_top": "the guest", "at_the_end": {"neighbours": {"N": {"count": 3, "shortest_Å": 1.64, "mean_Å": 1.7}, "Ti": {"count": 4, "mean_Å": 2.95}}, "charge_e": 2.31, "volume_Å³": 8.6, "moment_μB": 0.0}, "jump_Å": 1.6, "neighbours_left_behind": 4, "other_atoms_that_moved_over_1_Å": ["N 1.3", "N 1.1"], "band": [[0.0, 0.0], [0.1, 0.09], [0.3, 1.0], [0.3, 0.87], [0.2, 1.06], [0.2, 1.13], [0.4, 1.24], [1.1, 0.79], [1.6, 0.07]], "moved_with_spin": false, "rise_in_the_cell's_pressure_from_start_to_top_GPa": -0.28, "estimated_change_at_a_relaxed_volume_eV": {"barrier": -0.01}}}, {"hop": 4, "cell": 3, "between_sites_of": "Ti", "doubts": ["Some of these results are doubtful; see the notes after them."], "barrier_eV": {"r²SCAN": 1.55, "PBEsol": 1.22, "RPBE": 1.43}, "end_over_start_eV": {"r²SCAN": -0.65, "PBEsol": -1.04, "RPBE": -0.46}, "substitution_energy_eV": {"r²SCAN": 2.25, "PBEsol": 2.09, "RPBE": 1.96}, "binding_to_the_vacancy_eV": {"r²SCAN": 0.01, "PBEsol": -0.04, "RPBE": 0.02}, "activation_over_the_host's_own_atom_eV": {"r²SCAN": 0.81, "PBEsol": 0.56, "RPBE": 0.74}, "barrier_of_the_host's_own_atom_eV": {"r²SCAN": 0.74, "PBEsol": 0.69, "RPBE": 0.67}, "vacancy's_formation_energy_with_no_guest_eV": {"r²SCAN": 3.92, "PBEsol": 4.15, "RPBE": 3.42}, "log10_of_the_hop's_rate_per_s": {"100 °C": {"r²SCAN": -8.1, "PBEsol": -3.6, "RPBE": -6.5, "spread": 4.5}, "400 °C": {"r²SCAN": 1.5, "PBEsol": 4.0, "RPBE": 2.4, "spread": 2.5}}, "in_r²SCAN": {"with_no_vacancy": {"distance_from_the_site_Å": 1.0, "neighbours": {"N": {"count": 2, "shortest_Å": 1.72, "mean_Å": 1.74}, "Ti": {"count": 2, "shortest_Å": 2.67, "mean_Å": 2.87}}, "charge_e": 1.07, "volume_Å³": 16.6, "moment_μB": 0.0}, "at_the_start": {"neighbours": {"N": {"count": 2, "shortest_Å": 1.68, "mean_Å": 1.7}, "Ti": {"count": 1, "shortest_Å": 2.67, "mean_Å": 2.67}}, "charge_e": 1.3, "volume_Å³": 16.0, "moment_μB": 0.0}, "at_the_top": {"neighbours": {"N": {"count": 3, "shortest_Å": 1.63, "mean_Å": 1.87}, "Si": {"count": 1, "shortest_Å": 2.54, "mean_Å": 2.54}, "Ti": {"count": 2, "shortest_Å": 2.81, "mean_Å": 2.87}}, "charge_e": 1.91, "volume_Å³": 12.5, "moment_μB": 0.0, "atoms_near": "N 0.99 -1.24 -0.37; N -1.43 -0.58 0.82; N 0.09 1.07 1.94; N -1.37 -0.28 -1.83; Si -2.20 -1.11 -0.61; Ti 0.11 2.68 0.84; Ti -1.91 1.10 1.93; N 1.99 2.25 0.18; Si 0.91 -2.74 -1.27; N -2.06 2.62 0.54; Ti 3.20 -1.41 -0.14; N -2.11 -2.86 -0.54"}, "moving_most_across_the_top": "the guest", "at_the_end": {"neighbours": {"N": {"count": 4, "shortest_Å": 1.64, "mean_Å": 1.67}, "Ti": {"count": 2, "shortest_Å": 2.79, "mean_Å": 2.82}}, "charge_e": 3.49, "volume_Å³": 4.3, "moment_μB": 0.0}, "jump_Å": 3.0, "neighbours_left_behind": 2, "other_atoms_that_moved_over_1_Å": [], "band": [[0.0, 0.0], [0.2, 0.19], [0.8, 0.91], [1.1, 1.12], [1.2, 1.13], [1.5, 1.54], [1.9, 1.03], [2.1, 0.96], [2.4, 1.2], [2.7, 0.11], [3.0, -0.7]], "other_bands'_tops_eV": ["1.54"], "moved_with_spin": false, "rise_in_the_cell's_pressure_from_start_to_top_GPa": -0.67, "estimated_change_at_a_relaxed_volume_eV": {"barrier": 0.03}}, "notes_on_the_results": {"doubts": ["For the host's own atom: The motion across the top is chiefly that of other atoms, so the barrier of the hopping atom's own step may differ."]}}], "run_times": ["r²SCAN relaxations and elastic bands in our DFT code, for a hop into a vacancy, 4 runs (119 atoms): 31 to 42 s each on one H200.", "searches for lower electronic states, and single points in r²SCAN, PBEsol and RPBE, in our DFT code, 6 runs (119 to 120 atoms): 40 to 140 s each on one H200.", "a search for paths on the learned potential PET-MAD-S 1.6, 4 runs (119 atoms): 517 to 656 s each on 4 vCPUs (AMD EPYC).", "r²SCAN relaxations and elastic bands in our DFT code, for a hop into a vacancy, 4 runs (119 atoms): 36 to 93 s each on one H100.", "searches for lower electronic states, and single points in r²SCAN, PBEsol and RPBE, in our DFT code, 9 runs (119 to 120 atoms): 31 to 149 s each on one H100.", "r²SCAN relaxations in our DFT code, of a guest on the host's site, 4 runs (120 atoms): 133 to 362 s each on 8 vCPUs (Intel Xeon).", "r²SCAN relaxation of an element's crystal in our DFT code, 2 runs (2 to 4 atoms): 12 to 27 s each on 8 vCPUs (AMD EPYC).", "PBEsol relaxation of an element's crystal in our DFT code, 2 runs (2 to 4 atoms): 8 to 21 s each on 8 vCPUs (AMD EPYC).", "RPBE relaxation of an element's crystal in our DFT code, 2 runs (2 to 4 atoms): 8 to 36 s each on 8 vCPUs (AMD EPYC)."]}